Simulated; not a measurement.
{"formula": "Cu2GeS3", "space_group": "Cc", "property": "stiffness", "units": {"bulk modulus": "GPa", "isotropic shear modulus": "GPa", "isotropic Young's modulus": "GPa", "elastic constant C₁₁": "GPa", "elastic constant C₁₂": "GPa", "elastic constant C₁₃": "GPa", "elastic constant C₃₃": "GPa", "elastic constant C₄₄": "GPa", "elastic constant C₆₆": "GPa"}, "notes": ["The starting structure is a calculated one from the Materials Project, with 12 atoms in the primitive cell.", "A method without structure_from relaxed the crystal itself. Its time sums all of its runs on this crystal, with any search of magnetic orders. A method with structure_from starts from that ground state, whose runs its time leaves out, and so does one with relaxed_again_from, which then relaxes the crystal by its own method. Runs on elements and free atoms, which many crystals share, are mostly left out too. Machines differ, so like runs' times can differ severalfold. K-points are counted before symmetry."], "calculated": {"the local density approximation": [{"method": "LDA", "program": "our DFT code", "structure_from": "LDA", "calculation": "small strains", "values": {"bulk modulus": 94.7, "isotropic shear modulus": 39.4, "isotropic Young's modulus": 104, "isotropic Poisson's ratio": 0.317, "elastic constant C₁₁": 162, "elastic constant C₁₂": 67.6, "elastic constant C₁₃": 58.0, "elastic constant C₃₃": 160, "elastic constant C₄₄": 32.2, "elastic constant C₆₆": 45.8}, "details": {"elastic constant C₁₁": "with a, b and c as the axes of 6.32, 11.01 and 6.35 Å, x along a and y in the plane of a and b", "elastic constant C₁₂": "with a, b and c as the axes of 6.32, 11.01 and 6.35 Å, x along a and y in the plane of a and b", "elastic constant C₁₃": "with a, b and c as the axes of 6.32, 11.01 and 6.35 Å, x along a and y in the plane of a and b", "elastic constant C₃₃": "with a, b and c as the axes of 6.32, 11.01 and 6.35 Å, x along a and y in the plane of a and b", "elastic constant C₄₄": "with a, b and c as the axes of 6.32, 11.01 and 6.35 Å, x along a and y in the plane of a and b", "elastic constant C₆₆": "with a, b and c as the axes of 6.32, 11.01 and 6.35 Å, x along a and y in the plane of a and b"}, "vCPU_hours": 7.3, "longest_run": "Our DFT code, LDA relaxation in a fixed cell for the elastic constants (12 atoms, 11×11×11 k-mesh, 6 steps): 6.4 min on 16 vCPUs (AMD EPYC)"}], "GGAs": [{"method": "AM05", "program": "VASP 6.6.1", "structure_from": "AM05", "calculation": "small strains", "values": {"bulk modulus": 82.1, "isotropic shear modulus": 36.7, "isotropic Young's modulus": 95.9, "isotropic Poisson's ratio": 0.305, "elastic constant C₁₁": 145, "elastic constant C₁₂": 56.8, "elastic constant C₁₃": 47.7, "elastic constant C₃₃": 143, "elastic constant C₄₄": 30.3, "elastic constant C₆₆": 42.3}, "details": {"elastic constant C₁₁": "with a, b and c as the axes of 6.39, 11.14 and 6.43 Å, x along a and y in the plane of a and b", "elastic constant C₁₂": "with a, b and c as the axes of 6.39, 11.14 and 6.43 Å, x along a and y in the plane of a and b", "elastic constant C₁₃": "with a, b and c as the axes of 6.39, 11.14 and 6.43 Å, x along a and y in the plane of a and b", "elastic constant C₃₃": "with a, b and c as the axes of 6.39, 11.14 and 6.43 Å, x along a and y in the plane of a and b", "elastic constant C₄₄": "with a, b and c as the axes of 6.39, 11.14 and 6.43 Å, x along a and y in the plane of a and b", "elastic constant C₆₆": "with a, b and c as the axes of 6.39, 11.14 and 6.43 Å, x along a and y in the plane of a and b"}}, {"method": "BLYP", "program": "our DFT code", "structure_from": "BLYP", "calculation": "small strains", "values": {"bulk modulus": 58.1, "isotropic shear modulus": 31.1, "isotropic Young's modulus": 79.3, "isotropic Poisson's ratio": 0.273, "elastic constant C₁₁": 111, "elastic constant C₁₂": 36.2, "elastic constant C₁₃": 29.5, "elastic constant C₃₃": 109, "elastic constant C₄₄": 25.7, "elastic constant C₆₆": 36.1}, "details": {"elastic constant C₁₁": "with a, b and c as the axes of 6.64, 11.57 and 6.70 Å, x along a and y in the plane of a and b", "elastic constant C₁₂": "with a, b and c as the axes of 6.64, 11.57 and 6.70 Å, x along a and y in the plane of a and b", "elastic constant C₁₃": "with a, b and c as the axes of 6.64, 11.57 and 6.70 Å, x along a and y in the plane of a and b", "elastic constant C₃₃": "with a, b and c as the axes of 6.64, 11.57 and 6.70 Å, x along a and y in the plane of a and b", "elastic constant C₄₄": "with a, b and c as the axes of 6.64, 11.57 and 6.70 Å, x along a and y in the plane of a and b", "elastic constant C₆₆": "with a, b and c as the axes of 6.64, 11.57 and 6.70 Å, x along a and y in the plane of a and b"}, "vCPU_hours": 7.0, "longest_run": "Our DFT code, BLYP relaxation in a fixed cell for the elastic constants (12 atoms, 10×10×10 k-mesh, 6 steps): 4.3 min on 16 vCPUs (AMD EPYC)"}, {"method": "PBE", "program": "our DFT code", "structure_from": "PBE", "calculation": "small strains", "values": {"bulk modulus": 72.0, "isotropic shear modulus": 33.6, "isotropic Young's modulus": 87.3, "isotropic Poisson's ratio": 0.298, "elastic constant C₁₁": 130, "elastic constant C₁₂": 48.5, "elastic constant C₁₃": 40.7, "elastic constant C₃₃": 127, "elastic constant C₄₄": 27.7, "elastic constant C₆₆": 38.8}, "details": {"elastic constant C₁₁": "with a, b and c as the axes of 6.49, 11.32 and 6.53 Å, x along a and y in the plane of a and b", "elastic constant C₁₂": "with a, b and c as the axes of 6.49, 11.32 and 6.53 Å, x along a and y in the plane of a and b", "elastic constant C₁₃": "with a, b and c as the axes of 6.49, 11.32 and 6.53 Å, x along a and y in the plane of a and b", "elastic constant C₃₃": "with a, b and c as the axes of 6.49, 11.32 and 6.53 Å, x along a and y in the plane of a and b", "elastic constant C₄₄": "with a, b and c as the axes of 6.49, 11.32 and 6.53 Å, x along a and y in the plane of a and b", "elastic constant C₆₆": "with a, b and c as the axes of 6.49, 11.32 and 6.53 Å, x along a and y in the plane of a and b"}, "vCPU_hours": 9.9, "longest_run": "Our DFT code, PBE relaxation in a fixed cell for the elastic constants (12 atoms, 11×11×11 k-mesh, 6 steps): 9.4 min on 16 vCPUs (Intel Xeon)"}, {"method": "PBEsol", "program": "our DFT code", "structure_from": "PBEsol", "calculation": "small strains", "values": {"bulk modulus": 85.8, "isotropic shear modulus": 36.3, "isotropic Young's modulus": 95.4, "isotropic Poisson's ratio": 0.315, "elastic constant C₁₁": 148, "elastic constant C₁₂": 60.6, "elastic constant C₁₃": 51.9, "elastic constant C₃₃": 146, "elastic constant C₄₄": 29.7, "elastic constant C₆₆": 42.0}, "details": {"elastic constant C₁₁": "with a, b and c as the axes of 6.38, 11.12 and 6.42 Å, x along a and y in the plane of a and b", "elastic constant C₁₂": "with a, b and c as the axes of 6.38, 11.12 and 6.42 Å, x along a and y in the plane of a and b", "elastic constant C₁₃": "with a, b and c as the axes of 6.38, 11.12 and 6.42 Å, x along a and y in the plane of a and b", "elastic constant C₃₃": "with a, b and c as the axes of 6.38, 11.12 and 6.42 Å, x along a and y in the plane of a and b", "elastic constant C₄₄": "with a, b and c as the axes of 6.38, 11.12 and 6.42 Å, x along a and y in the plane of a and b", "elastic constant C₆₆": "with a, b and c as the axes of 6.38, 11.12 and 6.42 Å, x along a and y in the plane of a and b"}, "vCPU_hours": 9.7, "longest_run": "Our DFT code, PBEsol relaxation in a fixed cell for the elastic constants (12 atoms, 11×11×11 k-mesh, 5 steps): 8.9 min on 16 vCPUs (Intel Xeon)"}, {"method": "revPBE", "program": "our DFT code", "structure_from": "revPBE", "calculation": "small strains", "values": {"bulk modulus": 64.8, "isotropic shear modulus": 32.2, "isotropic Young's modulus": 82.9, "isotropic Poisson's ratio": 0.287, "elastic constant C₁₁": 120, "elastic constant C₁₂": 42.1, "elastic constant C₁₃": 34.8, "elastic constant C₃₃": 117, "elastic constant C₄₄": 26.7, "elastic constant C₆₆": 37.0}, "details": {"elastic constant C₁₁": "with a, b and c as the axes of 6.55, 11.42 and 6.59 Å, x along a and y in the plane of a and b", "elastic constant C₁₂": "with a, b and c as the axes of 6.55, 11.42 and 6.59 Å, x along a and y in the plane of a and b", "elastic constant C₁₃": "with a, b and c as the axes of 6.55, 11.42 and 6.59 Å, x along a and y in the plane of a and b", "elastic constant C₃₃": "with a, b and c as the axes of 6.55, 11.42 and 6.59 Å, x along a and y in the plane of a and b", "elastic constant C₄₄": "with a, b and c as the axes of 6.55, 11.42 and 6.59 Å, x along a and y in the plane of a and b", "elastic constant C₆₆": "with a, b and c as the axes of 6.55, 11.42 and 6.59 Å, x along a and y in the plane of a and b"}, "vCPU_hours": 8.4, "longest_run": "Our DFT code, revPBE relaxation in a fixed cell for the elastic constants (12 atoms, 11×11×11 k-mesh, 5 steps): 5.4 min on 16 vCPUs (Intel Xeon)"}, {"method": "RPBE", "program": "our DFT code", "structure_from": "RPBE", "calculation": "small strains", "values": {"bulk modulus": 62.2, "isotropic shear modulus": 31.7, "isotropic Young's modulus": 81.2, "isotropic Poisson's ratio": 0.282, "elastic constant C₁₁": 116, "elastic constant C₁₂": 39.8, "elastic constant C₁₃": 32.6, "elastic constant C₃₃": 114, "elastic constant C₄₄": 26.3, "elastic constant C₆₆": 36.3}, "details": {"elastic constant C₁₁": "with a, b and c as the axes of 6.57, 11.46 and 6.62 Å, x along a and y in the plane of a and b", "elastic constant C₁₂": "with a, b and c as the axes of 6.57, 11.46 and 6.62 Å, x along a and y in the plane of a and b", "elastic constant C₁₃": "with a, b and c as the axes of 6.57, 11.46 and 6.62 Å, x along a and y in the plane of a and b", "elastic constant C₃₃": "with a, b and c as the axes of 6.57, 11.46 and 6.62 Å, x along a and y in the plane of a and b", "elastic constant C₄₄": "with a, b and c as the axes of 6.57, 11.46 and 6.62 Å, x along a and y in the plane of a and b", "elastic constant C₆₆": "with a, b and c as the axes of 6.57, 11.46 and 6.62 Å, x along a and y in the plane of a and b"}, "vCPU_hours": 10.0, "longest_run": "Our DFT code, RPBE relaxation in a fixed cell for the elastic constants (12 atoms, 1,210 k-points, 5 steps): 7.0 min on 16 vCPUs (Intel Xeon)"}], "GGAs with dispersion forces": [{"method": "BEEF-vdW", "program": "VASP 6.6.1", "structure_from": "BEEF-vdW", "calculation": "small strains", "values": {"bulk modulus": 64.0, "isotropic shear modulus": 30.9, "isotropic Young's modulus": 79.7, "isotropic Poisson's ratio": 0.292, "elastic constant C₁₁": 117, "elastic constant C₁₂": 42.4, "elastic constant C₁₃": 35.1, "elastic constant C₃₃": 112, "elastic constant C₄₄": 26.1, "elastic constant C₆₆": 35.7}, "details": {"elastic constant C₁₁": "with a, b and c as the axes of 6.54, 11.42 and 6.58 Å, x along a and y in the plane of a and b", "elastic constant C₁₂": "with a, b and c as the axes of 6.54, 11.42 and 6.58 Å, x along a and y in the plane of a and b", "elastic constant C₁₃": "with a, b and c as the axes of 6.54, 11.42 and 6.58 Å, x along a and y in the plane of a and b", "elastic constant C₃₃": "with a, b and c as the axes of 6.54, 11.42 and 6.58 Å, x along a and y in the plane of a and b", "elastic constant C₄₄": "with a, b and c as the axes of 6.54, 11.42 and 6.58 Å, x along a and y in the plane of a and b", "elastic constant C₆₆": "with a, b and c as the axes of 6.54, 11.42 and 6.58 Å, x along a and y in the plane of a and b"}}, {"method": "optB86b-vdW", "program": "VASP 6.6.1", "structure_from": "optB86b-vdW", "calculation": "small strains", "values": {"bulk modulus": 77.5, "isotropic shear modulus": 32.6, "isotropic Young's modulus": 85.7, "isotropic Poisson's ratio": 0.316, "elastic constant C₁₁": 134, "elastic constant C₁₂": 54.5, "elastic constant C₁₃": 46.9, "elastic constant C₃₃": 131, "elastic constant C₄₄": 26.8, "elastic constant C₆₆": 37.6}, "details": {"elastic constant C₁₁": "with a, b and c as the axes of 6.45, 11.25 and 6.48 Å, x along a and y in the plane of a and b", "elastic constant C₁₂": "with a, b and c as the axes of 6.45, 11.25 and 6.48 Å, x along a and y in the plane of a and b", "elastic constant C₁₃": "with a, b and c as the axes of 6.45, 11.25 and 6.48 Å, x along a and y in the plane of a and b", "elastic constant C₃₃": "with a, b and c as the axes of 6.45, 11.25 and 6.48 Å, x along a and y in the plane of a and b", "elastic constant C₄₄": "with a, b and c as the axes of 6.45, 11.25 and 6.48 Å, x along a and y in the plane of a and b", "elastic constant C₆₆": "with a, b and c as the axes of 6.45, 11.25 and 6.48 Å, x along a and y in the plane of a and b"}}, {"method": "optB88-vdW", "program": "VASP 6.6.1", "structure_from": "optB88-vdW", "calculation": "small strains", "values": {"bulk modulus": 72.7, "isotropic shear modulus": 31.6, "isotropic Young's modulus": 82.9, "isotropic Poisson's ratio": 0.31, "elastic constant C₁₁": 127, "elastic constant C₁₂": 50.4, "elastic constant C₁₃": 43.4, "elastic constant C₃₃": 124, "elastic constant C₄₄": 26.1, "elastic constant C₆₆": 36.8}, "details": {"elastic constant C₁₁": "with a, b and c as the axes of 6.50, 11.33 and 6.54 Å, x along a and y in the plane of a and b", "elastic constant C₁₂": "with a, b and c as the axes of 6.50, 11.33 and 6.54 Å, x along a and y in the plane of a and b", "elastic constant C₁₃": "with a, b and c as the axes of 6.50, 11.33 and 6.54 Å, x along a and y in the plane of a and b", "elastic constant C₃₃": "with a, b and c as the axes of 6.50, 11.33 and 6.54 Å, x along a and y in the plane of a and b", "elastic constant C₄₄": "with a, b and c as the axes of 6.50, 11.33 and 6.54 Å, x along a and y in the plane of a and b", "elastic constant C₆₆": "with a, b and c as the axes of 6.50, 11.33 and 6.54 Å, x along a and y in the plane of a and b"}}, {"method": "PBE+D3", "program": "our DFT code", "structure_from": "PBE+D3", "calculation": "small strains", "values": {"bulk modulus": 82.0, "isotropic shear modulus": 34.2, "isotropic Young's modulus": 90.1, "isotropic Poisson's ratio": 0.317, "elastic constant C₁₁": 141, "elastic constant C₁₂": 58.1, "elastic constant C₁₃": 49.5, "elastic constant C₃₃": 139, "elastic constant C₄₄": 28.0, "elastic constant C₆₆": 39.7}, "details": {"elastic constant C₁₁": "with a, b and c as the axes of 6.40, 11.17 and 6.43 Å, x along a and y in the plane of a and b", "elastic constant C₁₂": "with a, b and c as the axes of 6.40, 11.17 and 6.43 Å, x along a and y in the plane of a and b", "elastic constant C₁₃": "with a, b and c as the axes of 6.40, 11.17 and 6.43 Å, x along a and y in the plane of a and b", "elastic constant C₃₃": "with a, b and c as the axes of 6.40, 11.17 and 6.43 Å, x along a and y in the plane of a and b", "elastic constant C₄₄": "with a, b and c as the axes of 6.40, 11.17 and 6.43 Å, x along a and y in the plane of a and b", "elastic constant C₆₆": "with a, b and c as the axes of 6.40, 11.17 and 6.43 Å, x along a and y in the plane of a and b"}, "vCPU_hours": 7.7, "longest_run": "Our DFT code, PBE+D3 relaxation in a fixed cell for the elastic constants (12 atoms, 11×11×11 k-mesh, 6 steps): 6.8 min on 16 vCPUs (AMD EPYC)"}, {"method": "rev-vdW-DF2", "program": "VASP 6.6.1", "structure_from": "rev-vdW-DF2", "calculation": "small strains", "values": {"bulk modulus": 75.8, "isotropic shear modulus": 32.5, "isotropic Young's modulus": 85.4, "isotropic Poisson's ratio": 0.312, "elastic constant C₁₁": 132, "elastic constant C₁₂": 52.8, "elastic constant C₁₃": 45.4, "elastic constant C₃₃": 130, "elastic constant C₄₄": 26.8, "elastic constant C₆₆": 37.7}, "details": {"elastic constant C₁₁": "with a, b and c as the axes of 6.46, 11.26 and 6.50 Å, x along a and y in the plane of a and b", "elastic constant C₁₂": "with a, b and c as the axes of 6.46, 11.26 and 6.50 Å, x along a and y in the plane of a and b", "elastic constant C₁₃": "with a, b and c as the axes of 6.46, 11.26 and 6.50 Å, x along a and y in the plane of a and b", "elastic constant C₃₃": "with a, b and c as the axes of 6.46, 11.26 and 6.50 Å, x along a and y in the plane of a and b", "elastic constant C₄₄": "with a, b and c as the axes of 6.46, 11.26 and 6.50 Å, x along a and y in the plane of a and b", "elastic constant C₆₆": "with a, b and c as the axes of 6.46, 11.26 and 6.50 Å, x along a and y in the plane of a and b"}}, {"method": "revPBE+D3", "program": "our DFT code", "structure_from": "revPBE+D3", "calculation": "small strains", "values": {"bulk modulus": 85.4, "isotropic shear modulus": 33.0, "isotropic Young's modulus": 87.6, "isotropic Poisson's ratio": 0.329, "elastic constant C₁₁": 142, "elastic constant C₁₂": 62.2, "elastic constant C₁₃": 53.7, "elastic constant C₃₃": 141, "elastic constant C₄₄": 27.0, "elastic constant C₆₆": 38.2}, "details": {"elastic constant C₁₁": "with a, b and c as the axes of 6.36, 11.11 and 6.39 Å, x along a and y in the plane of a and b", "elastic constant C₁₂": "with a, b and c as the axes of 6.36, 11.11 and 6.39 Å, x along a and y in the plane of a and b", "elastic constant C₁₃": "with a, b and c as the axes of 6.36, 11.11 and 6.39 Å, x along a and y in the plane of a and b", "elastic constant C₃₃": "with a, b and c as the axes of 6.36, 11.11 and 6.39 Å, x along a and y in the plane of a and b", "elastic constant C₄₄": "with a, b and c as the axes of 6.36, 11.11 and 6.39 Å, x along a and y in the plane of a and b", "elastic constant C₆₆": "with a, b and c as the axes of 6.36, 11.11 and 6.39 Å, x along a and y in the plane of a and b"}, "vCPU_hours": 9.1, "longest_run": "Our DFT code, revPBE+D3 relaxation in a fixed cell for the elastic constants (12 atoms, 11×11×11 k-mesh, 5 steps): 5.8 min on 16 vCPUs (AMD EPYC)"}, {"method": "rVV10", "program": "VASP 6.6.1", "structure_from": "rVV10", "calculation": "small strains", "values": {"bulk modulus": 71.0, "isotropic shear modulus": 31.3, "isotropic Young's modulus": 81.8, "isotropic Poisson's ratio": 0.308, "elastic constant C₁₁": 125, "elastic constant C₁₂": 48.9, "elastic constant C₁₃": 41.6, "elastic constant C₃₃": 123, "elastic constant C₄₄": 25.5, "elastic constant C₆₆": 36.6}, "details": {"elastic constant C₁₁": "with a, b and c as the axes of 6.53, 11.39 and 6.58 Å, x along a and y in the plane of a and b", "elastic constant C₁₂": "with a, b and c as the axes of 6.53, 11.39 and 6.58 Å, x along a and y in the plane of a and b", "elastic constant C₁₃": "with a, b and c as the axes of 6.53, 11.39 and 6.58 Å, x along a and y in the plane of a and b", "elastic constant C₃₃": "with a, b and c as the axes of 6.53, 11.39 and 6.58 Å, x along a and y in the plane of a and b", "elastic constant C₄₄": "with a, b and c as the axes of 6.53, 11.39 and 6.58 Å, x along a and y in the plane of a and b", "elastic constant C₆₆": "with a, b and c as the axes of 6.53, 11.39 and 6.58 Å, x along a and y in the plane of a and b"}}, {"method": "vdW-DF-cx", "program": "VASP 6.6.1", "structure_from": "vdW-DF-cx", "calculation": "small strains", "values": {"bulk modulus": 81.5, "isotropic shear modulus": 33.2, "isotropic Young's modulus": 87.7, "isotropic Poisson's ratio": 0.321, "elastic constant C₁₁": 138, "elastic constant C₁₂": 58.3, "elastic constant C₁₃": 49.8, "elastic constant C₃₃": 136, "elastic constant C₄₄": 27.3, "elastic constant C₆₆": 38.2}, "details": {"elastic constant C₁₁": "with a, b and c as the axes of 6.41, 11.18 and 6.44 Å, x along a and y in the plane of a and b", "elastic constant C₁₂": "with a, b and c as the axes of 6.41, 11.18 and 6.44 Å, x along a and y in the plane of a and b", "elastic constant C₁₃": "with a, b and c as the axes of 6.41, 11.18 and 6.44 Å, x along a and y in the plane of a and b", "elastic constant C₃₃": "with a, b and c as the axes of 6.41, 11.18 and 6.44 Å, x along a and y in the plane of a and b", "elastic constant C₄₄": "with a, b and c as the axes of 6.41, 11.18 and 6.44 Å, x along a and y in the plane of a and b", "elastic constant C₆₆": "with a, b and c as the axes of 6.41, 11.18 and 6.44 Å, x along a and y in the plane of a and b"}}, {"method": "vdW-DF2", "program": "VASP 6.6.1", "structure_from": "vdW-DF2", "calculation": "small strains", "values": {"bulk modulus": 55.0, "isotropic shear modulus": 26.9, "isotropic Young's modulus": 69.4, "isotropic Poisson's ratio": 0.29, "elastic constant C₁₁": 101, "elastic constant C₁₂": 35.5, "elastic constant C₁₃": 29.8, "elastic constant C₃₃": 99.5, "elastic constant C₄₄": 22.0, "elastic constant C₆₆": 31.4}, "details": {"elastic constant C₁₁": "with a, b and c as the axes of 6.71, 11.70 and 6.76 Å, x along a and y in the plane of a and b", "elastic constant C₁₂": "with a, b and c as the axes of 6.71, 11.70 and 6.76 Å, x along a and y in the plane of a and b", "elastic constant C₁₃": "with a, b and c as the axes of 6.71, 11.70 and 6.76 Å, x along a and y in the plane of a and b", "elastic constant C₃₃": "with a, b and c as the axes of 6.71, 11.70 and 6.76 Å, x along a and y in the plane of a and b", "elastic constant C₄₄": "with a, b and c as the axes of 6.71, 11.70 and 6.76 Å, x along a and y in the plane of a and b", "elastic constant C₆₆": "with a, b and c as the axes of 6.71, 11.70 and 6.76 Å, x along a and y in the plane of a and b"}}, {"method": "vdW-DF3-opt2", "program": "VASP 6.6.1", "structure_from": "vdW-DF3-opt2", "calculation": "small strains", "values": {"bulk modulus": 77.3, "isotropic shear modulus": 32.8, "isotropic Young's modulus": 86.2, "isotropic Poisson's ratio": 0.314, "elastic constant C₁₁": 134, "elastic constant C₁₂": 54.2, "elastic constant C₁₃": 46.6, "elastic constant C₃₃": 132, "elastic constant C₄₄": 27.0, "elastic constant C₆₆": 37.9}, "details": {"elastic constant C₁₁": "with a, b and c as the axes of 6.44, 11.24 and 6.48 Å, x along a and y in the plane of a and b", "elastic constant C₁₂": "with a, b and c as the axes of 6.44, 11.24 and 6.48 Å, x along a and y in the plane of a and b", "elastic constant C₁₃": "with a, b and c as the axes of 6.44, 11.24 and 6.48 Å, x along a and y in the plane of a and b", "elastic constant C₃₃": "with a, b and c as the axes of 6.44, 11.24 and 6.48 Å, x along a and y in the plane of a and b", "elastic constant C₄₄": "with a, b and c as the axes of 6.44, 11.24 and 6.48 Å, x along a and y in the plane of a and b", "elastic constant C₆₆": "with a, b and c as the axes of 6.44, 11.24 and 6.48 Å, x along a and y in the plane of a and b"}}], "meta-GGAs": [{"method": "LAK", "program": "VASP 6.6.1", "structure_from": "LAK", "calculation": "small strains", "values": {"bulk modulus": 74.2, "isotropic shear modulus": 37.9, "isotropic Young's modulus": 97.1, "isotropic Poisson's ratio": 0.282, "elastic constant C₁₁": 141, "elastic constant C₁₂": 46.0, "elastic constant C₁₃": 39.5, "elastic constant C₃₃": 140, "elastic constant C₄₄": 33.3, "elastic constant C₆₆": 42.5}, "details": {"elastic constant C₁₁": "with a, b and c as the axes of 6.54, 11.43 and 6.55 Å, x along a and y in the plane of a and b", "elastic constant C₁₂": "with a, b and c as the axes of 6.54, 11.43 and 6.55 Å, x along a and y in the plane of a and b", "elastic constant C₁₃": "with a, b and c as the axes of 6.54, 11.43 and 6.55 Å, x along a and y in the plane of a and b", "elastic constant C₃₃": "with a, b and c as the axes of 6.54, 11.43 and 6.55 Å, x along a and y in the plane of a and b", "elastic constant C₄₄": "with a, b and c as the axes of 6.54, 11.43 and 6.55 Å, x along a and y in the plane of a and b", "elastic constant C₆₆": "with a, b and c as the axes of 6.54, 11.43 and 6.55 Å, x along a and y in the plane of a and b"}}, {"method": "MS2", "program": "VASP 6.6.1", "structure_from": "MS2", "calculation": "small strains", "values": {"bulk modulus": 80.7, "isotropic shear modulus": 34.5, "isotropic Young's modulus": 90.5, "isotropic Poisson's ratio": 0.313, "elastic constant C₁₁": 139, "elastic constant C₁₂": 56.8, "elastic constant C₁₃": 48.5, "elastic constant C₃₃": 136, "elastic constant C₄₄": 28.7, "elastic constant C₆₆": 38.9}, "details": {"elastic constant C₁₁": "with a, b and c as the axes of 6.41, 11.21 and 6.44 Å, x along a and y in the plane of a and b", "elastic constant C₁₂": "with a, b and c as the axes of 6.41, 11.21 and 6.44 Å, x along a and y in the plane of a and b", "elastic constant C₁₃": "with a, b and c as the axes of 6.41, 11.21 and 6.44 Å, x along a and y in the plane of a and b", "elastic constant C₃₃": "with a, b and c as the axes of 6.41, 11.21 and 6.44 Å, x along a and y in the plane of a and b", "elastic constant C₄₄": "with a, b and c as the axes of 6.41, 11.21 and 6.44 Å, x along a and y in the plane of a and b", "elastic constant C₆₆": "with a, b and c as the axes of 6.41, 11.21 and 6.44 Å, x along a and y in the plane of a and b"}}, {"method": "OFR2", "program": "VASP 6.6.1", "structure_from": "OFR2", "calculation": "small strains", "values": {"bulk modulus": 81.6, "isotropic shear modulus": 34.8, "isotropic Young's modulus": 91.4, "isotropic Poisson's ratio": 0.313, "elastic constant C₁₁": 141, "elastic constant C₁₂": 57.4, "elastic constant C₁₃": 49.3, "elastic constant C₃₃": 138, "elastic constant C₄₄": 28.6, "elastic constant C₆₆": 40.2}, "details": {"elastic constant C₁₁": "with a, b and c as the axes of 6.39, 11.16 and 6.42 Å, x along a and y in the plane of a and b", "elastic constant C₁₂": "with a, b and c as the axes of 6.39, 11.16 and 6.42 Å, x along a and y in the plane of a and b", "elastic constant C₁₃": "with a, b and c as the axes of 6.39, 11.16 and 6.42 Å, x along a and y in the plane of a and b", "elastic constant C₃₃": "with a, b and c as the axes of 6.39, 11.16 and 6.42 Å, x along a and y in the plane of a and b", "elastic constant C₄₄": "with a, b and c as the axes of 6.39, 11.16 and 6.42 Å, x along a and y in the plane of a and b", "elastic constant C₆₆": "with a, b and c as the axes of 6.39, 11.16 and 6.42 Å, x along a and y in the plane of a and b"}}, {"method": "revTPSS", "program": "VASP 6.6.1", "structure_from": "revTPSS", "calculation": "small strains", "values": {"bulk modulus": 77.1, "isotropic shear modulus": 30.8, "isotropic Young's modulus": 81.4, "isotropic Poisson's ratio": 0.324, "elastic constant C₁₁": 129, "elastic constant C₁₂": 55.1, "elastic constant C₁₃": 47.9, "elastic constant C₃₃": 127, "elastic constant C₄₄": 25.4, "elastic constant C₆₆": 35.0}, "details": {"elastic constant C₁₁": "with a, b and c as the axes of 6.43, 11.23 and 6.46 Å, x along a and y in the plane of a and b", "elastic constant C₁₂": "with a, b and c as the axes of 6.43, 11.23 and 6.46 Å, x along a and y in the plane of a and b", "elastic constant C₁₃": "with a, b and c as the axes of 6.43, 11.23 and 6.46 Å, x along a and y in the plane of a and b", "elastic constant C₃₃": "with a, b and c as the axes of 6.43, 11.23 and 6.46 Å, x along a and y in the plane of a and b", "elastic constant C₄₄": "with a, b and c as the axes of 6.43, 11.23 and 6.46 Å, x along a and y in the plane of a and b", "elastic constant C₆₆": "with a, b and c as the axes of 6.43, 11.23 and 6.46 Å, x along a and y in the plane of a and b"}}, {"method": "r²SCAN", "program": "our DFT code", "structure_from": "r²SCAN", "calculation": "small strains", "values": {"bulk modulus": 82.1, "isotropic shear modulus": 37.0, "isotropic Young's modulus": 96.5, "isotropic Poisson's ratio": 0.304, "elastic constant C₁₁": 145, "elastic constant C₁₂": 56.4, "elastic constant C₁₃": 47.6, "elastic constant C₃₃": 143, "elastic constant C₄₄": 30.7, "elastic constant C₆₆": 42.5}, "details": {"elastic constant C₁₁": "with a, b and c as the axes of 6.42, 11.21 and 6.44 Å, x along a and y in the plane of a and b", "elastic constant C₁₂": "with a, b and c as the axes of 6.42, 11.21 and 6.44 Å, x along a and y in the plane of a and b", "elastic constant C₁₃": "with a, b and c as the axes of 6.42, 11.21 and 6.44 Å, x along a and y in the plane of a and b", "elastic constant C₃₃": "with a, b and c as the axes of 6.42, 11.21 and 6.44 Å, x along a and y in the plane of a and b", "elastic constant C₄₄": "with a, b and c as the axes of 6.42, 11.21 and 6.44 Å, x along a and y in the plane of a and b", "elastic constant C₆₆": "with a, b and c as the axes of 6.42, 11.21 and 6.44 Å, x along a and y in the plane of a and b"}, "vCPU_hours": 14, "longest_run": "Our DFT code, r²SCAN relaxation in a fixed cell for the elastic constants (12 atoms, 11×11×11 k-mesh, 5 steps): 18 min on 16 vCPUs (Intel Xeon)"}, {"method": "r²SCAN", "program": "VASP 6.6.1", "structure_from": "r²SCAN", "calculation": "small strains", "values": {"bulk modulus": 82.5, "isotropic shear modulus": 37.0, "isotropic Young's modulus": 96.7, "isotropic Poisson's ratio": 0.305, "elastic constant C₁₁": 145, "elastic constant C₁₂": 56.4, "elastic constant C₁₃": 48.2, "elastic constant C₃₃": 146, "elastic constant C₄₄": 30.8, "elastic constant C₆₆": 42.7}, "details": {"elastic constant C₁₁": "with a, b and c as the axes of 6.42, 11.21 and 6.44 Å, x along a and y in the plane of a and b", "elastic constant C₁₂": "with a, b and c as the axes of 6.42, 11.21 and 6.44 Å, x along a and y in the plane of a and b", "elastic constant C₁₃": "with a, b and c as the axes of 6.42, 11.21 and 6.44 Å, x along a and y in the plane of a and b", "elastic constant C₃₃": "with a, b and c as the axes of 6.42, 11.21 and 6.44 Å, x along a and y in the plane of a and b", "elastic constant C₄₄": "with a, b and c as the axes of 6.42, 11.21 and 6.44 Å, x along a and y in the plane of a and b", "elastic constant C₆₆": "with a, b and c as the axes of 6.42, 11.21 and 6.44 Å, x along a and y in the plane of a and b"}}, {"method": "r²SCAN+D3", "program": "our DFT code", "structure_from": "r²SCAN+D3", "calculation": "small strains", "values": {"bulk modulus": 86.4, "isotropic shear modulus": 37.3, "isotropic Young's modulus": 97.8, "isotropic Poisson's ratio": 0.311, "elastic constant C₁₁": 150, "elastic constant C₁₂": 60.6, "elastic constant C₁₃": 51.5, "elastic constant C₃₃": 149, "elastic constant C₄₄": 30.9, "elastic constant C₆₆": 42.9}, "details": {"elastic constant C₁₁": "with a, b and c as the axes of 6.38, 11.15 and 6.40 Å, x along a and y in the plane of a and b", "elastic constant C₁₂": "with a, b and c as the axes of 6.38, 11.15 and 6.40 Å, x along a and y in the plane of a and b", "elastic constant C₁₃": "with a, b and c as the axes of 6.38, 11.15 and 6.40 Å, x along a and y in the plane of a and b", "elastic constant C₃₃": "with a, b and c as the axes of 6.38, 11.15 and 6.40 Å, x along a and y in the plane of a and b", "elastic constant C₄₄": "with a, b and c as the axes of 6.38, 11.15 and 6.40 Å, x along a and y in the plane of a and b", "elastic constant C₆₆": "with a, b and c as the axes of 6.38, 11.15 and 6.40 Å, x along a and y in the plane of a and b"}, "vCPU_hours": 2.2, "longest_run": "Our DFT code, r²SCAN+D3 relaxation in a fixed cell for the elastic constants (12 atoms, 294 k-points, 5 steps): 2.1 min on 16 vCPUs (AMD EPYC)"}, {"method": "r²SCAN+D4", "program": "our DFT code", "structure_from": "r²SCAN+D4", "calculation": "small strains", "values": {"bulk modulus": 85.3, "isotropic shear modulus": 37.2, "isotropic Young's modulus": 97.5, "isotropic Poisson's ratio": 0.31, "elastic constant C₁₁": 149, "elastic constant C₁₂": 59.6, "elastic constant C₁₃": 50.5, "elastic constant C₃₃": 147, "elastic constant C₄₄": 30.9, "elastic constant C₆₆": 42.8}, "details": {"elastic constant C₁₁": "with a, b and c as the axes of 6.39, 11.17 and 6.41 Å, x along a and y in the plane of a and b", "elastic constant C₁₂": "with a, b and c as the axes of 6.39, 11.17 and 6.41 Å, x along a and y in the plane of a and b", "elastic constant C₁₃": "with a, b and c as the axes of 6.39, 11.17 and 6.41 Å, x along a and y in the plane of a and b", "elastic constant C₃₃": "with a, b and c as the axes of 6.39, 11.17 and 6.41 Å, x along a and y in the plane of a and b", "elastic constant C₄₄": "with a, b and c as the axes of 6.39, 11.17 and 6.41 Å, x along a and y in the plane of a and b", "elastic constant C₆₆": "with a, b and c as the axes of 6.39, 11.17 and 6.41 Å, x along a and y in the plane of a and b"}, "vCPU_hours": 19, "longest_run": "Our DFT code, r²SCAN+D4 relaxation in a fixed cell for the elastic constants (12 atoms, 11×11×11 k-mesh, 6 steps): 21 min on 16 vCPUs (Intel Xeon)"}, {"method": "r²SCAN+rVV10", "program": "our DFT code", "structure_from": "r²SCAN+rVV10", "calculation": "small strains", "values": {"bulk modulus": 86.1, "isotropic shear modulus": 36.8, "isotropic Young's modulus": 96.6, "isotropic Poisson's ratio": 0.313, "elastic constant C₁₁": 149, "elastic constant C₁₂": 60.6, "elastic constant C₁₃": 51.7, "elastic constant C₃₃": 147, "elastic constant C₄₄": 30.5, "elastic constant C₆₆": 42.4}, "details": {"elastic constant C₁₁": "with a, b and c as the axes of 6.40, 11.17 and 6.42 Å, x along a and y in the plane of a and b", "elastic constant C₁₂": "with a, b and c as the axes of 6.40, 11.17 and 6.42 Å, x along a and y in the plane of a and b", "elastic constant C₁₃": "with a, b and c as the axes of 6.40, 11.17 and 6.42 Å, x along a and y in the plane of a and b", "elastic constant C₃₃": "with a, b and c as the axes of 6.40, 11.17 and 6.42 Å, x along a and y in the plane of a and b", "elastic constant C₄₄": "with a, b and c as the axes of 6.40, 11.17 and 6.42 Å, x along a and y in the plane of a and b", "elastic constant C₆₆": "with a, b and c as the axes of 6.40, 11.17 and 6.42 Å, x along a and y in the plane of a and b"}, "vCPU_hours": 12, "H100_GPU_hours": 0.012, "longest_run": "Our DFT code, r²SCAN+rVV10 relaxation in a fixed cell for the elastic constants (12 atoms, 11×11×11 k-mesh, 6 steps): 14 min on 16 vCPUs (Intel Xeon)"}, {"method": "SCAN", "program": "VASP 6.6.1", "structure_from": "SCAN", "calculation": "small strains", "values": {"bulk modulus": 83.5, "isotropic shear modulus": 37.6, "isotropic Young's modulus": 98.1, "isotropic Poisson's ratio": 0.304, "elastic constant C₁₁": 148, "elastic constant C₁₂": 57.3, "elastic constant C₁₃": 49.0, "elastic constant C₃₃": 145, "elastic constant C₄₄": 31.0, "elastic constant C₆₆": 43.9}, "details": {"elastic constant C₁₁": "with a, b and c as the axes of 6.41, 11.18 and 6.44 Å, x along a and y in the plane of a and b", "elastic constant C₁₂": "with a, b and c as the axes of 6.41, 11.18 and 6.44 Å, x along a and y in the plane of a and b", "elastic constant C₁₃": "with a, b and c as the axes of 6.41, 11.18 and 6.44 Å, x along a and y in the plane of a and b", "elastic constant C₃₃": "with a, b and c as the axes of 6.41, 11.18 and 6.44 Å, x along a and y in the plane of a and b", "elastic constant C₄₄": "with a, b and c as the axes of 6.41, 11.18 and 6.44 Å, x along a and y in the plane of a and b", "elastic constant C₆₆": "with a, b and c as the axes of 6.41, 11.18 and 6.44 Å, x along a and y in the plane of a and b"}}], "hybrid functionals": [{"method": "B3LYP", "program": "our DFT code", "structure_from": "B3LYP", "calculation": "small strains in a hybrid", "notes": ["Our DFT code strained the relaxed crystal in B3LYP. Its stresses are corrected for a coarse k-mesh by runs of r²SCAN.", "Those differ slightly, which adds to the error of any difference between the runs, and can by itself fail a check."], "values": {"bulk modulus": 61.6, "isotropic shear modulus": 33.8, "isotropic Young's modulus": 85.8, "isotropic Poisson's ratio": 0.268, "elastic constant C₁₁": 115, "elastic constant C₁₂": 36.9, "elastic constant C₁₃": 29.9, "elastic constant C₃₃": 122, "elastic constant C₄₄": 30.5, "elastic constant C₆₆": 37.6}, "details": {"elastic constant C₁₁": "with a, b and c as the axes of 6.58, 11.52 and 6.57 Å, x along a and y in the plane of a and b", "elastic constant C₁₂": "with a, b and c as the axes of 6.58, 11.52 and 6.57 Å, x along a and y in the plane of a and b", "elastic constant C₁₃": "with a, b and c as the axes of 6.58, 11.52 and 6.57 Å, x along a and y in the plane of a and b", "elastic constant C₃₃": "with a, b and c as the axes of 6.58, 11.52 and 6.57 Å, x along a and y in the plane of a and b", "elastic constant C₄₄": "with a, b and c as the axes of 6.58, 11.52 and 6.57 Å, x along a and y in the plane of a and b", "elastic constant C₆₆": "with a, b and c as the axes of 6.58, 11.52 and 6.57 Å, x along a and y in the plane of a and b"}, "vCPU_hours": 16, "longest_run": "Our DFT code, r²SCAN relaxation in a fixed cell for the elastic constants (12 atoms, 9×9×9 k-mesh, 6 steps): 11 min on 16 vCPUs (Intel Xeon)"}, {"method": "HSE06", "program": "our DFT code", "structure_from": "HSE06", "calculation": "small strains in HSE06", "notes": ["Our DFT code strained the relaxed crystal in HSE06. Its stresses are corrected for a coarse k-mesh by runs of r²SCAN."], "values": {"bulk modulus": 73.5, "isotropic shear modulus": 35.0, "isotropic Young's modulus": 90.7, "isotropic Poisson's ratio": 0.294, "elastic constant C₁₁": 130, "elastic constant C₁₂": 48.0, "elastic constant C₁₃": 40.7, "elastic constant C₃₃": 135, "elastic constant C₄₄": 30.8, "elastic constant C₆₆": 38.8}, "details": {"elastic constant C₁₁": "with a, b and c as the axes of 6.46, 11.33 and 6.45 Å, x along a and y in the plane of a and b", "elastic constant C₁₂": "with a, b and c as the axes of 6.46, 11.33 and 6.45 Å, x along a and y in the plane of a and b", "elastic constant C₁₃": "with a, b and c as the axes of 6.46, 11.33 and 6.45 Å, x along a and y in the plane of a and b", "elastic constant C₃₃": "with a, b and c as the axes of 6.46, 11.33 and 6.45 Å, x along a and y in the plane of a and b", "elastic constant C₄₄": "with a, b and c as the axes of 6.46, 11.33 and 6.45 Å, x along a and y in the plane of a and b", "elastic constant C₆₆": "with a, b and c as the axes of 6.46, 11.33 and 6.45 Å, x along a and y in the plane of a and b"}, "vCPU_hours": 5.0, "longest_run": "Our DFT code, r²SCAN relaxation in a fixed cell for the elastic constants (12 atoms, 294 k-points, 5 steps): 2.6 min on 16 vCPUs (Intel Xeon)"}, {"method": "HSE06+D3", "program": "our DFT code", "structure_from": "HSE06+D3", "calculation": "small strains in HSE06", "notes": ["Our DFT code strained the relaxed crystal in HSE06+D3. Its stresses are corrected for a coarse k-mesh by runs of r²SCAN+rVV10."], "values": {"bulk modulus": 85.7, "isotropic shear modulus": 35.9, "isotropic Young's modulus": 94.5, "isotropic Poisson's ratio": 0.316, "elastic constant C₁₁": 144, "elastic constant C₁₂": 59.9, "elastic constant C₁₃": 51.9, "elastic constant C₃₃": 150, "elastic constant C₄₄": 30.9, "elastic constant C₆₆": 40.0}, "details": {"elastic constant C₁₁": "with a, b and c as the axes of 6.37, 11.16 and 6.35 Å, x along a and y in the plane of a and b", "elastic constant C₁₂": "with a, b and c as the axes of 6.37, 11.16 and 6.35 Å, x along a and y in the plane of a and b", "elastic constant C₁₃": "with a, b and c as the axes of 6.37, 11.16 and 6.35 Å, x along a and y in the plane of a and b", "elastic constant C₃₃": "with a, b and c as the axes of 6.37, 11.16 and 6.35 Å, x along a and y in the plane of a and b", "elastic constant C₄₄": "with a, b and c as the axes of 6.37, 11.16 and 6.35 Å, x along a and y in the plane of a and b", "elastic constant C₆₆": "with a, b and c as the axes of 6.37, 11.16 and 6.35 Å, x along a and y in the plane of a and b"}, "vCPU_hours": 4.8, "longest_run": "Our DFT code, r²SCAN+rVV10 relaxation in a fixed cell for the elastic constants (12 atoms, 294 k-points, 5 steps): 2.1 min on 16 vCPUs (Intel Xeon)"}, {"method": "HSEsol", "program": "our DFT code", "structure_from": "HSEsol", "calculation": "small strains in a hybrid", "notes": ["Our DFT code strained the relaxed crystal in HSEsol. Its stresses are corrected for a coarse k-mesh by runs of r²SCAN."], "values": {"bulk modulus": 85.0, "isotropic shear modulus": 37.7, "isotropic Young's modulus": 98.5, "isotropic Poisson's ratio": 0.307, "elastic constant C₁₁": 146, "elastic constant C₁₂": 58.2, "elastic constant C₁₃": 50.0, "elastic constant C₃₃": 151, "elastic constant C₄₄": 32.5, "elastic constant C₆₆": 42.1}, "details": {"elastic constant C₁₁": "with a, b and c as the axes of 6.38, 11.18 and 6.38 Å, x along a and y in the plane of a and b", "elastic constant C₁₂": "with a, b and c as the axes of 6.38, 11.18 and 6.38 Å, x along a and y in the plane of a and b", "elastic constant C₁₃": "with a, b and c as the axes of 6.38, 11.18 and 6.38 Å, x along a and y in the plane of a and b", "elastic constant C₃₃": "with a, b and c as the axes of 6.38, 11.18 and 6.38 Å, x along a and y in the plane of a and b", "elastic constant C₄₄": "with a, b and c as the axes of 6.38, 11.18 and 6.38 Å, x along a and y in the plane of a and b", "elastic constant C₆₆": "with a, b and c as the axes of 6.38, 11.18 and 6.38 Å, x along a and y in the plane of a and b"}, "vCPU_hours": 17, "longest_run": "Our DFT code, HSEsol relaxation in a fixed cell for the elastic constants (12 atoms, 36 k-points, 5 steps): 14 min on 16 vCPUs (Intel Xeon)"}, {"method": "PBE0", "program": "our DFT code", "structure_from": "PBE0", "calculation": "small strains in a hybrid", "notes": ["Our DFT code strained the relaxed crystal in PBE0. Its stresses are corrected for a coarse k-mesh by runs of r²SCAN."], "values": {"bulk modulus": 74.5, "isotropic shear modulus": 35.4, "isotropic Young's modulus": 91.7, "isotropic Poisson's ratio": 0.295, "elastic constant C₁₁": 131, "elastic constant C₁₂": 48.8, "elastic constant C₁₃": 41.3, "elastic constant C₃₃": 137, "elastic constant C₄₄": 31.2, "elastic constant C₆₆": 39.2}, "details": {"elastic constant C₁₁": "with a, b and c as the axes of 6.46, 11.32 and 6.44 Å, x along a and y in the plane of a and b", "elastic constant C₁₂": "with a, b and c as the axes of 6.46, 11.32 and 6.44 Å, x along a and y in the plane of a and b", "elastic constant C₁₃": "with a, b and c as the axes of 6.46, 11.32 and 6.44 Å, x along a and y in the plane of a and b", "elastic constant C₃₃": "with a, b and c as the axes of 6.46, 11.32 and 6.44 Å, x along a and y in the plane of a and b", "elastic constant C₄₄": "with a, b and c as the axes of 6.46, 11.32 and 6.44 Å, x along a and y in the plane of a and b", "elastic constant C₆₆": "with a, b and c as the axes of 6.46, 11.32 and 6.44 Å, x along a and y in the plane of a and b"}, "vCPU_hours": 6.8, "longest_run": "Our DFT code, r²SCAN relaxation in a fixed cell for the elastic constants (12 atoms, 294 k-points, 5 steps): 4.2 min on 16 vCPUs (Intel Xeon)"}, {"method": "r²SCAN0", "program": "our DFT code", "structure_from": "r²SCAN0", "calculation": "small strains in a hybrid", "notes": ["Our DFT code strained the relaxed crystal in r²SCAN0. Its stresses are corrected for a coarse k-mesh by runs of r²SCAN."], "values": {"bulk modulus": 79.0, "isotropic shear modulus": 36.6, "isotropic Young's modulus": 95.2, "isotropic Poisson's ratio": 0.299, "elastic constant C₁₁": 138, "elastic constant C₁₂": 52.6, "elastic constant C₁₃": 44.6, "elastic constant C₃₃": 144, "elastic constant C₄₄": 32.3, "elastic constant C₆₆": 40.5}, "details": {"elastic constant C₁₁": "with a, b and c as the axes of 6.43, 11.28 and 6.41 Å, x along a and y in the plane of a and b", "elastic constant C₁₂": "with a, b and c as the axes of 6.43, 11.28 and 6.41 Å, x along a and y in the plane of a and b", "elastic constant C₁₃": "with a, b and c as the axes of 6.43, 11.28 and 6.41 Å, x along a and y in the plane of a and b", "elastic constant C₃₃": "with a, b and c as the axes of 6.43, 11.28 and 6.41 Å, x along a and y in the plane of a and b", "elastic constant C₄₄": "with a, b and c as the axes of 6.43, 11.28 and 6.41 Å, x along a and y in the plane of a and b", "elastic constant C₆₆": "with a, b and c as the axes of 6.43, 11.28 and 6.41 Å, x along a and y in the plane of a and b"}, "vCPU_hours": 4.5, "longest_run": "Our DFT code, r²SCAN relaxation in a fixed cell for the elastic constants (12 atoms, 294 k-points, 5 steps): 93 s on 16 vCPUs (AMD EPYC)"}, {"method": "r²SCANh", "program": "our DFT code", "structure_from": "r²SCANh", "calculation": "small strains in a hybrid", "notes": ["Our DFT code strained the relaxed crystal in r²SCANh. Its stresses are corrected for a coarse k-mesh by runs of r²SCAN."], "values": {"bulk modulus": 81.9, "isotropic shear modulus": 37.3, "isotropic Young's modulus": 97.2, "isotropic Poisson's ratio": 0.302, "elastic constant C₁₁": 144, "elastic constant C₁₂": 55.5, "elastic constant C₁₃": 47.2, "elastic constant C₃₃": 146, "elastic constant C₄₄": 31.9, "elastic constant C₆₆": 42.1}, "details": {"elastic constant C₁₁": "with a, b and c as the axes of 6.42, 11.23 and 6.42 Å, x along a and y in the plane of a and b", "elastic constant C₁₂": "with a, b and c as the axes of 6.42, 11.23 and 6.42 Å, x along a and y in the plane of a and b", "elastic constant C₁₃": "with a, b and c as the axes of 6.42, 11.23 and 6.42 Å, x along a and y in the plane of a and b", "elastic constant C₃₃": "with a, b and c as the axes of 6.42, 11.23 and 6.42 Å, x along a and y in the plane of a and b", "elastic constant C₄₄": "with a, b and c as the axes of 6.42, 11.23 and 6.42 Å, x along a and y in the plane of a and b", "elastic constant C₆₆": "with a, b and c as the axes of 6.42, 11.23 and 6.42 Å, x along a and y in the plane of a and b"}, "vCPU_hours": 3.5, "longest_run": "Our DFT code, r²SCANh relaxation in a fixed cell for the elastic constants (12 atoms, 36 k-points, 3 steps): 66 s on 16 vCPUs (Intel Xeon)"}]}}